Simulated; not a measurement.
{"formula": "Mg4PdPt2", "space_group": "R-3m", "property": "Bader charges", "method": {"name": "r²SCAN, with Bader's analysis of the density", "program": "our DFT code", "known_error": "In our tests on over 100 crystals, our DFT code's and VASP's mean charges of an element differed by 0.01 e in the median, and by about 0.3 e at most, in perchlorates, where our DFT code's match a calculation with all the electrons."}, "notes": ["A Bader charge is not an oxidation state: in a salt it's usually smaller, and in an alloy it also counts how the atoms share the space.", "Our own script averages the atoms' charges, and gives any maximum of the density on a bond between two like atoms of a non-metal or metalloid to those atoms.", "Electrons between the atoms, as in an electride, count as an atom's unless the density has a maximum there.", "The values leave out spin–orbit coupling."], "structure": {"cell": {"a": 4.453, "c": 21.351}, "sites": [["Mg", "6c", 0, 0, 0.1286], ["Mg", "6c", 0, 0, 0.3814], ["Pd", "3a", 0, 0, 0], ["Pt", "6c", 0, 0, 0.254]], "relaxed_in": "r²SCAN", "starting_structure": "a calculated one from the Alexandria database"}, "values": {"mean_charges_e": {"Mg": 1.57, "Pd": -1.12, "Pt": -2.58}, "mean_basin_volumes_Å3": {"Mg": 6.1, "Pd": 22.6, "Pt": 37.6}}, "ground_state": {"method": "r²SCAN", "program": "our DFT code", "energy_above_hull_meV_per_atom": 20, "magnetic_order": "none"}, "run_times": {"this_property": ["Our DFT code, r²SCAN single point with Bader charges (7 atoms, 864 k-points): 17 s on 4 vCPUs (AMD EPYC)."]}}